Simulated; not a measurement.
{"formula": "Ce2RuZn4", "space_group": "P4/nmm", "property": "relaxed structure and formation energy", "method": {"name": "r²SCAN", "program": "dft", "known_error": "On alloys and other crystals with few anions or none in our tests, it missed measured formation enthalpies by 0.05 eV per atom and volumes by 1.5% on average."}, "notes": ["A learned potential took the relaxation's first steps, and DFT finished it. No distortion of lower symmetry was looked for, except any that an order of spins or orbitals brings, so the crystal may be unstable against one.", "The hull is built from a list of measured and predicted phases of these elements, in the same method. Most of those were relaxed by a learned potential and then loosely by DFT, which in a few left the potential's cell as it was.", "In our tests the cohesive energies of 22 transition metals missed by 0.4 eV per atom on average, and a compound carries its elements' errors in proportion.", "The states at the Fermi level are averaged over about 0.1 eV.", "A label such as Ce1 counts that element's sites, in the structure's order.", "The formation energy is relative to fcc Ce, hcp Ru and hcp Zn.", "Our list of phases has no other structure of this formula, so none was compared.", "r²SCAN leaves the 4f electron of trivalent Ce at the Fermi level, which can make an insulator a metal. A partly filled 4f shell has several states in r²SCAN, and a calculation can end in one that is up to 0.1 eV per atom above the lowest.", "r²SCAN can give a metal moments that are too large, or that the real one lacks, and can choose the wrong order.", "The moment on Ce is the spin alone, without the orbital moment, which opposes the spin and is usually larger."], "caution": "Some of these results are doubtful; see the notes after them.", "structure": {"origin_choice": 2, "cell": {"a": 7.143, "c": 5.164}, "sites": [["Ce", "2a", 0.75, 0.25, 0], ["Ce", "2c", 0.25, 0.25, 0.2166], ["Ru", "2b", 0.75, 0.25, 0.5], ["Zn", "8j", 0.0665, 0.0665, 0.7047]], "relaxed_in": "r²SCAN", "before_relaxation": {"source": "a calculated one from the Materials Project", "space_group": "P4/nmm", "origin_choice": 2, "cell": {"a": 7.144, "c": 5.174}, "sites": [["Ce", "2a", 0.75, 0.25, 0], ["Ce", "2c", 0.25, 0.25, 0.2171], ["Ru", "2b", 0.75, 0.25, 0.5], ["Zn", "8j", 0.0665, 0.0665, 0.7051]]}}, "values": {"formation_energy_eV_per_atom": -0.42, "energy_above_hull_meV_per_atom": 0, "cohesive_energy_eV_per_atom": 3.3, "band_gap_eV": 0.0, "states_at_fermi_level_per_eV_per_atom": 0.7, "unenhanced_sommerfeld_coefficient_mJ_per_K2_per_mol_of_atoms": 1.64, "density_g_per_cm3": 8.1, "volume_Å3_per_atom": 18.82, "magnetic_order": "antiferromagnetic", "kind_of_order_is_decided_in_this_method": false, "net_moment_μB_per_formula_unit": 0.0, "dimensions_of_bonding": 3, "is_polar": false, "nearest_neighbours_Å": {"Zn–Zn": 2.51, "Ce–Ru": 2.58, "Ce–Zn": 3.03}, "neighbours": {"Ce1": "2 Ru at 2.58 Å (180° apart), 8 Zn at 3.03 Å and 4 Ce at 3.74 Å", "Ce2": "12 Zn (4 at 3.13, 4 at 3.22 and 4 at 3.23 Å) and 4 Ce at 3.74 Å", "Ru": "2 Ce at 2.58 Å and 8 Zn at 2.82 Å", "Zn": "3 Zn (1 at 2.51 and 2 at 2.62 Å), 2 Ru at 2.82 Å and 5 Ce at 3.03 to 3.23 Å"}, "lowest_mixture_of_other_formulas": [{"formula": "CeRuZn", "space_group": "P4/nmm", "share_of_atoms": 0.429, "formation_energy_eV_per_atom": -0.498, "structure_is_from": "Alexandria"}, {"formula": "CeZn4", "space_group": "Cmcm", "share_of_atoms": 0.357, "formation_energy_eV_per_atom": -0.331, "structure_is_by_analogy": true}, {"formula": "CeZn2", "space_group": "Imma", "share_of_atoms": 0.214, "formation_energy_eV_per_atom": -0.351, "structure_is_from": "the Materials Project"}], "energy_above_that_mixture_meV_per_atom": -13}, "measured": ["The measured magnetic order of its Ce atoms is antiferromagnetic, with only one of two Ce sites magnetic, down to about 0.08 K, by specific heat and magnetic susceptibility, on a polycrystal (Eyert et al., arXiv:0808.2916, 2008).", "The measured Néel temperature of its Ce atoms is 2 K, by specific heat, on a polycrystal (Eyert et al., arXiv:0808.2916, 2008).", "The measured Weiss temperature is −2.6 K, from the magnetic susceptibility, on a polycrystal (Eyert et al., arXiv:0808.2916, 2008).", "The measured effective moment of the f ion is 2.57 μB, for the magnetic one of two Ce sites, fitted above 50 K, from the magnetic susceptibility, on a polycrystal (Eyert et al., arXiv:0808.2916, 2008).", "A real order can be non-collinear, or repeat over a longer distance than any of the few arrangements that are calculated."], "notes_on_the_results": {"notes": ["The relaxed crystal is itself among the listed phases, one from the Materials Project, and the Materials Project or the COD lists a sample in its space group.", "The magnetic order is undecided, since the states that were compared may fill their orbitals differently."]}, "run_times": {"relaxation_and_ground_state": ["r²SCAN single point, 7 runs (14 atoms): from 53 s (160 k-points, light settings) to 4.0 min (160 k-points, spin-polarised, light settings) on 4 vCPUs (AMD EPYC), summing to 16 min.", "r²SCAN single point, 8 runs (spin-polarised): from 68 s (28 atoms, 100 k-points, light settings) to 8.8 min (28 atoms, 192 k-points) on 16 vCPUs (AMD EPYC), summing to 26 min.", "r²SCAN relaxation, 2 runs (14 atoms, spin-polarised): 2.1 min (350 k-points, 2 steps) and 2.1 min (144 k-points, 7 steps) on 16 vCPUs (AMD EPYC).", "r²SCAN relaxation (28 atoms, 192 k-points, spin-polarised, 5 steps): 53 min on 32 vCPUs (AMD EPYC).", "r²SCAN relaxation, with its SCF unconverged (28 atoms, 192 k-points, spin-polarised): 8.6 min on 16 vCPUs (AMD EPYC).", "r²SCAN single point with band energies (28 atoms, 192 k-points, bands at 152 k-points, spin-polarised): 13 min on 16 vCPUs (AMD EPYC).", "Together these used 43 vCPU-hours."]}}